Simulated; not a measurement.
{"fragment": "HI", "formula": "HI", "covered_by": "I*, 5 in the cell, or 4.9 a nm²", "face": "IrAl(110)", "about": "Part of a network of reactions for the thermal atomic layer deposition of IrAl on itself. The slab was cut from the crystal at rev-vdW-DF2's lattice (a = 3.006 Å), and is 6.5 Å thick, with its lowest 50% of atoms held and Al and Ir outermost. In rev-vdW-DF2 it had the lowest surface energy, by only 1 to 3%, of 8 endings of 5 low-index faces that aren't polar, each in its smallest cell, at chemical potentials midway between those of the film's equilibria with its two neighbouring solids. In rev-vdW-DF2's tests of this slab with Cl, CO and an adatom, a finer k-mesh than the energies' moved an energy of adsorption by up to 0.04 eV (2.2%), a wider cell (where the site was the same) by 0.02 eV (1.0%), and more held layers by 0.08 eV (4.1%), where the percentages are of those energies' mean size.", "method": "Plane-wave PAW DFT in our DFT code. rev-vdW-DF2 made the structures and vibrations, from starts that learned potentials proposed, and r²SCAN+rVV10, optB88-vdW and RPBE are single points on those structures. optB88-vdW is close kin to rev-vdW-DF2, so their agreement shows little. RPBE has no dispersion, so it binds large fragments too weakly, to the slab and to each other. A star marks what is adsorbed. Energies are electronic, with no zero-point energy unless they say so. PET-MAD ran with D3 dispersion. The slab is Al32Ir32, with its lowest 32 atoms held, in a cell of 1.02 nm² by 25 Å, with a dipole correction. Its k-mesh is 2×2 shifted for structures and 3×3 for energies, which are extrapolated from a Gaussian smearing of 0.2 eV. Each energy had a search for lower electronic states. rev-vdW-DF2's also tested for a magnet, and the other methods have spin only where it found one. In a bond or a structure the slab's atoms are marked (s) and the layer's (l), and z is from the slab's highest atom under the layer alone. Atoms count as bonded within 1.22 times the sum of their covalent radii plus 0.1 Å, and hollows of different stacking aren't told apart. Wavenumbers are with the slab held still, so by the reduced mass the stretch of a bond to one of its atoms is too low, by up to about half where that atom is much the lighter. The layer is held still too, so the stretch of a heavy atom's bond to one of its light atoms can be several times too low. The layer's copies are spectators, and whatever the equation names is added to them. Every structure has that same count, which stay whole on the slab but are arranged anew, and its energy is taken against the layer alone, as its own search arranged it, which needn't be the lowest way. What is added can squeeze the spectators into the rest of a small cell, which can cost more than on a wide face at this coverage. Only a metal atom that is added, bare or in a complex, may bond to spectators, and not if one of its ligands is their like. Any other bond to one counts as another species, and so as another step. Whether such a layer would form, or last at a process's temperature, isn't tested here.", "the_layer_alone_in_rev-vdW-DF2": {"copies_by_their_bonds": {"I to 1 Al and 2 Ir": 3, "I to 1 Al and 1 Ir": 2}}, "known_errors": ["Against 9 binding energies of H, O and small molecules on Ru, Rh and Ir, derived from measurements, the mean absolute error was 0.33 eV (29% of the mean size) in rev-vdW-DF2, 0.49 (43%) in r²SCAN+rVV10, 0.33 (29%) in optB88-vdW and 0.29 (25%) in RPBE. In rev-vdW-DF2, all of them were too strong. RPBE's error is mostly that of NH₃ and two alkanes, which it binds too weakly or not at all. In rev-vdW-DF2, 7 differences between them of over 0.2 eV (0.61 on average) were 25% off, and 100% had the right sign. So rev-vdW-DF2 missed our pass mark (0.2 eV and 25%, with differences under 50% off and 85% right in sign). Trends between faces are barely tested. No measured case had a halogen, a precursor or a large ligand, or was on Mo or a compound.", "That check is of clean faces. Among spectators only two values were checked, water's binding among O on Ru and CO's barrier to burning among O on Rh (with 0.44 of a layer, against the measured 0.5), and the mean absolute error was 0.18 eV (20% of the mean size) in rev-vdW-DF2, 0.33 (37%) in r²SCAN+rVV10, 0.18 (21%) in optB88-vdW and 0.27 (30%) in RPBE. These are too few for a pass.", "A lower arrangement may exist. A fragment that is no step's reactant has seldom had such a start.", "Of 161 random states and tops on covered faces, a search twice as long from another seed found one lower by over 0.1 eV for 29 (18%), by 1.12 eV at most, and only a higher one for 25. It found one for 1 of the 2 that had none.", "In 14 random cases with no spin in the narrower cells, VASP's r²SCAN+rVV10 gave the saddles' heights over their two ends within 0.008 eV of this program's on average (1.0% of their mean size), and 0.04 eV at worst."], "search": "The learned potential PET-MAD relaxed 72 starts, and then 32 changes to the lowest. Some were set aside, as it broke up (21 starts); it bonded to a spectator (18 starts). Another learned potential relaxed the lowest again. DFT relaxed 5 of the proposed structures.", "reaction": "HI(g) → HI*", "its_energy_eV": {"covered": {"rev-vdW-DF2": -0.55, "r²SCAN+rVV10": -0.61, "optB88-vdW": -0.58, "RPBE": 0.23, "range": "0.84 eV, 171% of their mean size (0.06 eV without RPBE)", "signs": "differ, but only by RPBE's"}, "clean": {"rev-vdW-DF2": -0.62, "r²SCAN+rVV10": -0.76, "optB88-vdW": -0.59, "RPBE": -0.1}}, "rise_from_the_clean_face_eV": {"rev-vdW-DF2": 0.07, "r²SCAN+rVV10": 0.14, "optB88-vdW": 0.01, "RPBE": 0.33, "range": "0.32 eV, 233% of their mean size (0.13 eV without RPBE)", "signs": "too near zero to tell"}, "in_rev-vdW-DF2": {"bonded": "I to 1 Ir", "bonded_on_the_clean_face": "I to 1 Ir", "bonds_to_the_slab_Å": {"I1–Ir(s)": [2.75]}, "own_bonds_Å": {"I1–H2": 1.72}, "bader_charge_e": 0.12, "bader_charges_e": {"I1": 0.12, "H2": 0.0}, "work_function_eV": {"the_layer_alone": 4.8, "with_it": 4.72}, "wavenumbers_cm-1": "47 62 101 378 617 1464", "to_the_nearest_spectators_Å": ["H2–I(l) 2.40", "I1–I(l) 3.77", "I1–I(l) 4.18"], "structure_Å": "I1 0.00 0.00 2.57; H2 1.72 0.11 2.64; Ir(s) -0.14 -0.18 -0.16; I(l) 4.10 -0.08 2.39; I(l) -2.85 -2.46 2.36; I(l) 2.05 -3.61 2.10"}, "run_times": ["a search for a fragment's layers with the learned potential PET-MAD (74 atoms): 1,020 s on 16 vCPUs (AMD EPYC).", "anneals by molecular dynamics, and relaxations with a learned potential, and not DFT (69 atoms): 111 s on one shared H100.", "relaxations with a learned potential, and not DFT, 2 runs (69 to 71 atoms): 1 s each on one shared H100.", "rev-vdW-DF2 relaxation of a slab in our DFT code, 9 runs (69 to 71 atoms): 42 to 100 s each on 16 vCPUs (AMD EPYC, Intel Xeon).", "rev-vdW-DF2 single point on a slab in our DFT code, with a search for lower electronic states, 4 runs (69 to 71 atoms): 26 to 373 s each on 16 vCPUs (AMD EPYC, Intel Xeon).", "a search for a fragment's poses with the learned potential PET-MAD (66 atoms): 92 s on 16 vCPUs (AMD EPYC).", "a search for a fragment's poses among spectators with the learned potential PET-MAD (71 atoms): 156 s on 16 vCPUs (AMD EPYC).", "r²SCAN+rVV10 single point on a slab in our DFT code, with a search for lower electronic states, 2 runs (69 to 71 atoms): 77 to 95 s each on 16 vCPUs (AMD EPYC).", "optB88-vdW single point on a slab in our DFT code, with a search for lower electronic states, 2 runs (69 to 71 atoms): 32 to 63 s each on 16 vCPUs (AMD EPYC).", "RPBE single point on a slab in our DFT code, with a search for lower electronic states, 2 runs (69 to 71 atoms): 26 to 64 s each on 16 vCPUs (AMD EPYC, Intel Xeon).", "rev-vdW-DF2 force constants of an adsorbate by finite differences in our DFT code (71 atoms): 142 s on 16 vCPUs (AMD EPYC)."]}